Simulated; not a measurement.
{"formula": "CaCu2", "space_group": "C2/m", "property": "Bader charges", "method": {"name": "r²SCAN, with Bader's analysis of the density", "program": "our DFT code", "known_error": "In our tests on over 100 crystals, our DFT code's and VASP's mean charges of an element differed by 0.01 e in the median, and by about 0.3 e at most, in perchlorates, where our DFT code's match a calculation with all the electrons."}, "notes": ["Sites are numbered by element in the order of the structure's list, and are given only where an element's atoms differ by 0.05 e or more.", "A Bader charge is not an oxidation state: in a salt it's usually smaller, and in an alloy it also counts how the atoms share the space.", "Our own script averages the atoms' charges, and gives any maximum of the density on a bond between two like atoms of a non-metal or metalloid to those atoms.", "Electrons between the atoms, as in an electride, count as an atom's unless the density has a maximum there."], "caution": "The crystal's structure or ground state is in some doubt; see the notes after the results.", "structure": {"cell": {"a": 10.407, "b": 4.124, "c": 5.674, "beta": 108.8}, "sites": [["Ca", "4i", 0.1072, 0, 0.3078], ["Cu", "4i", 0.2196, 0, 0.8838], ["Cu", "4i", 0.3979, 0, 0.3024]], "relaxed_in": "r²SCAN", "starting_structure": "a calculated one from the Alexandria database"}, "values": {"mean_charges_e": {"Ca": 1.34, "Cu": -0.67}, "charges_of_unlike_sites_e": {"Cu1": -0.63, "Cu2": -0.71}, "mean_basin_volumes_Å3": {"Ca": 14.9, "Cu": 21.4}}, "ground_state": {"method": "r²SCAN", "program": "our DFT code", "energy_above_hull_meV_per_atom": 33, "magnetic_order": "none"}, "notes_on_the_results": {"notes": ["The remaining notes are on the crystal's structure and ground state.", "Another structure of this formula, one built by analogy with a form of EuCu₂, in space group Imma, lies 11 meV per atom below the crystal."]}, "run_times": {"this_property": ["Our DFT code, r²SCAN single point with Bader charges (6 atoms, 768 k-points): 66 s on 4 vCPUs (Intel Xeon)."]}}